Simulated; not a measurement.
{"formula": "NaCuMnTe2", "space_group": "P3m1", "property": "refractive index and optical absorption", "method": {"name": "r²SCAN+rVV10 by independent particles, moved to HSE06's gap, without excitons, local fields, phonons or spin–orbit coupling", "program": "dft", "known_error": "We have no test on magnets, and in our tests on 54 other crystals with direct gaps over 1.2 eV, it missed the refractive index measured below the gap by 3% on average."}, "notes": ["In a magnet one shift for all transitions is crude, and those within an ion's own shell, which colour many such crystals, are missing. Its magnetic order, with its orbitals, has less symmetry than the given structure, and so adds to any difference between polarisations. Domains, or warmth, would average that part out. If p, d or f levels of Te form a band edge, spin–orbit coupling mixes them, which can brighten a weak or forbidden transition, though not one that parity forbids, and can shrink the spread between polarisations.", "Spin–orbit coupling, which is left out, narrows the band gap by an estimated 0.11 eV, and may move the onsets by as much.", "The onsets share the error of HSE06's gap. In our tests on 44 magnetic insulators of 3d metals, HSE06 missed the measured gap, mostly an edge of absorption, by 0.7 eV on average, and was usually too wide.", "The remaining notes are on the crystal's structure and ground state.", "Without a U, the gap in r²SCAN+rVV10 of a compound with moments on an open d shell can be several times too narrow.", "With spin–orbit coupling a gap in r²SCAN+rVV10 is usually too narrow, so it needn't be nearer the real one than the gap without.", "r²SCAN+rVV10 can choose the wrong magnetic order, or give one to a crystal that really has none."], "caution": "Some of these results are doubtful; see the notes after them.", "values": {"refractive_index_at_long_wavelengths": 2.64, "electronic_permittivity": 6.97, "refractive_index_at_589_nm": 3.08, "refractive_index_at_589_nm_by_polarisation": {"across c": 3.14, "along c": 2.95}, "birefringence_at_long_wavelengths": 0.067, "birefringence_at_589_nm": 0.246, "abbe_number": null, "onset_of_direct_absorption_at_1_per_μm_eV": 2.08, "onset_above_band_gap_eV": 0.27, "onset_of_direct_absorption_at_10_per_μm_eV": 2.84, "direct_absorption_at_589_nm_per_μm": 1.8, "efficiency_of_an_ideal_solar_cell_0.5_μm_thick_by_direct_absorption_percent": 18.2}, "structure": {"cell": {"a": 4.335, "c": 7.64}, "sites": [["Na", "1a", 0, 0, 0], ["Cu", "1b", "1/3", "2/3", 0.3699], ["Mn", "1c", "2/3", "1/3", 0.5885], ["Te", "1b", "1/3", "2/3", 0.7279], ["Te", "1c", "2/3", "1/3", 0.2447]], "relaxed_in": "r²SCAN+rVV10", "starting_structure": "a calculated one, made by putting other elements into a structure from the Materials Project or the Crystallography Open Database and relaxing it with the learned potential PET-OMat"}, "ground_state": {"method": "r²SCAN+rVV10", "program": "dft", "energy_above_hull_meV_per_atom": 11, "magnetic_order": "antiferromagnetic"}, "notes_on_the_results": {"notes": ["Every transition is moved up by 0.77 eV, which makes the least direct gap 2.02 eV, as in HSE06. The band gap in HSE06 is 1.81 eV, and without phonons nothing is absorbed between the two.", "The transition across r²SCAN+rVV10's least direct gap is weak: its Kane energy 2|p|²/m is 0.10 eV, as a mean over polarisations (0.15 across c and 0.00 along c). The first transition at that point whose mean Kane energy is 1 eV or more lies 1.20 eV higher.", "Some polarisation reaches 1 per μm at 2.03 eV, and at 2.19 eV all of them do, a spread of 0.16 eV. By axis, it is first reached at 2.05 eV across c and 2.14 eV along c.", "Up to 9 eV, the mean ε₂, smoothed by 0.1 eV, has peaks of 9.1 at 5.3 eV and 8.8 at 6.1 eV.", "Light of 589 nm lies above the direct gap, so the index there is the real part of a complex one, which we haven't tested and which can change fast with the wavelength. The mean index rises by 0.2040 from 656 to 486 nm, for an Abbe number of 10.2, which doesn't count, since the crystal absorbs at or near those wavelengths.", "Sunlight (AM1.5G) offers 19.5 mA/cm² above the band gap of 1.81 eV, of which a film 500 nm thick on a mirror, with no reflection at its front, absorbs 13.2 by direct transitions. With only the radiative loss of a perfect absorber with that gap, a film's efficiency would be 18.2%.", "The order of its spins splits polarisations that the given structure makes alike, so the spread of the onsets is unsure, and the birefringence may owe something to that order.", "The remaining notes are on the crystal's structure and ground state.", "A non-collinear magnetic order, of which none was calculated, is likely to be lower.", "In its magnetic order, a distortion strains the crystal by up to 0.2% and shifts atoms by up to 0.02 Å, which is averaged out in the structure that is given."]}, "run_times": {"this_property": ["HSE06 single point with band energies (10 atoms, 45 k-points, bands at 10 k-points, spin-polarised): 2.1 min on 16 vCPUs (Intel Xeon).", "r²SCAN+rVV10 single point with independent-particle optics (10 atoms, 168 k-points, 84-point k-mesh for the optics, 131 bands, k·p interpolation between the k-points, spin-polarised): 87 s on 16 vCPUs (Intel Xeon).", "r²SCAN+rVV10 single point with independent-particle optics (10 atoms, 168 k-points, 1 k-point for the optics, 26 empty bands, spin-polarised): 60 s on 16 vCPUs (Intel Xeon).", "Together these used 73 vCPU-minutes."]}}